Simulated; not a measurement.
{"formula": "Ca2Pd6Bi", "space_group": "C2/m", "property": "electric field gradients and quadrupole couplings", "method": {"name": "r²SCAN", "program": "our DFT code", "known_error": "In our tests on 74 crystals, 83 quadrupole couplings of various elements lay typically 10% from the measured ones, and within 25% four times in five, though small ones can be far off."}, "notes": ["The gradients are for atoms at rest. Vzz is the tensor's principal value of largest size. A coupling is the size of eQVzz/h, for the isotope's tabulated quadrupole moment Q (Stone, IAEA, INDC(NDS)-0833, 2021, and for Bi arXiv:2503.19488). A site's number counts its element's sites in the structure's order. The gradients are calculated with harder PAW data than usual, which can change the gradients at elements other than Bi by about a tenth.", "Spin–orbit coupling is left out, which can move the gradients at and beside Bi. In our tests it moved some heavy elements' by next to nothing, and Bi's in Bi₂Se₃ by over half."], "caution": "Some of these results are doubtful; see the notes after them.", "structure": {"cell": {"a": 9.91, "b": 5.701, "c": 6.461, "beta": 103.87}, "sites": [["Ca", "4i", 0.3602, 0, 0.1744], ["Pd", "4i", 0.1191, 0, 0.6738], ["Pd", "8j", 0.1406, 0.2628, 0.3269], ["Bi", "2a", 0, 0, 0]], "relaxed_in": "r²SCAN", "starting_structure": "a calculated one from the Alexandria database"}, "values": {"sites": {"Ca": {"Vzz_1e21_V_per_m2": 1.13, "asymmetry": 0.1, "isotope": "43Ca", "quadrupole_coupling_size_MHz": 1.12, "highest_NQR_line_MHz": 0.239}, "Pd1": {"Vzz_1e21_V_per_m2": -5.57, "asymmetry": 0.61, "isotope": "105Pd", "quadrupole_coupling_size_MHz": 89.0, "highest_NQR_line_MHz": 25.1}, "Pd2": {"Vzz_1e21_V_per_m2": -7.57, "asymmetry": 0.53, "isotope": "105Pd", "quadrupole_coupling_size_MHz": 121, "highest_NQR_line_MHz": 34.5}, "Bi": {"Vzz_1e21_V_per_m2": -27.1, "asymmetry": 0.42, "Vzz_axis": "at 19° to its shortest bond (to Pd)", "isotope": "209Bi", "quadrupole_coupling_size_MHz": 277, "highest_NQR_line_MHz": 45.5}}}, "ground_state": {"method": "r²SCAN", "program": "our DFT code", "energy_above_hull_meV_per_atom": 46, "magnetic_order": "none"}, "notes_on_the_results": {"notes": ["By Löwdin's projections, Bi's p orbital along the axis of Vzz holds 1.15 electrons, and the two across it 1.10 each on average. These counts move charge from anions to cations, so they compare only between sites with like neighbours, and to about 0.03 electron. In our tests an imbalance of under 0.2 electron followed the gradient poorly.", "The gradient at Pd1 and Pd2 is what is left of large parts that cancel. In our repeats of gradients over 0.3 × 10²¹ V/m² that passed our other checks, our DFT code's and VASP's sizes differed by over a quarter at 3 of 36 sites of Pd and 12 of 55 of Pt.", "At Ca, Pd1 and Pd2, a coarser mesh of k-points may change the gradient by up to a quarter, or by 0.04 × 10²¹ V/m² where it is small."]}, "run_times": {"this_property": ["Our DFT code, r²SCAN single point with electric field gradients, 2 runs (9 atoms, 800 eV cutoff): 55 s (1,080 k-points) and 1.8 min (2,475 k-points) on 16 vCPUs (AMD EPYC).", "Our DFT code, r²SCAN single point (9 atoms, 480 k-points): 19 s on 16 vCPUs (AMD EPYC).", "Together these used 48 vCPU-minutes."]}}